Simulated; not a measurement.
{"material": "amorphous SiO₂/largely crystalline HfO₂ with an oxide layer of 75% Yb and 25% Sr", "family": "dipole layers between amorphous silica and largely crystalline hafnia", "design": {"dopant": "Yb", "codopant": "Sr", "share": 25}, "added_cations_1e14_per_cm2": {"Sr": 1.81, "Yb": 5.44}, "method": "Learned potentials made this structure. NEP89 quenched the two films, and PET-MAD relaxed them, and then, with every mass set to 25 u, melted the middle of the stack at 5000 K, held it at 3200 K for 4.5 ps, cooled it to 1400 K in 9 ps and then to 100 K, and relaxed it. r²SCAN in VASP at 420 eV (PAW, Γ point, dipole correction) then relaxed it for up to 12 steps, towards 0.12 eV/Å. Atoms tagged 0 stayed where the potentials put them, and those tagged 2 moved as one body. A threshold shift is the vacuum step of a blank, which is the same stack with a layer of HfO₂, less this stack's. The learned potential is poor for open 4f shells, so it melted Lu in place of Yb, and only the DFT relaxation tells the two apart. There Yb is trivalent, with its 4f electrons held in the core, so their levels are left out of the gap. Our DFT code has no PAW file of Eu, Gd or Yb with 4f in the core, so VASP calculated these cells. The undoped ones are our DFT code's.", "check_against_measurements": "This method missed its check: for six elements, differences between mean shifts were 0.32 V off, where 0.25 was allowed and predicting no change gives 0.44. That supports a large change's direction, and not its size. The other quantities are unchecked. Measured with Sr alone, in other stacks: the most negative of five caps of unknown dose (Kirsch et al., Applied Physics Letters, 2008), whose shifts were 0.25 to 0.6 V in size (Sivasubramani et al., VLSI Symposium 2007). No measured shift was compared for Yb.", "limits": "There is no silicon channel, gate metal or fixed charge, and the layer was put at the interface by hand. The potentials have no explicit long-range electrostatics. PET-MAD's energies favour large dipoles more than r²SCAN's do, so it probably exaggerates differences between layers. The slab's free faces can set its gap. The melt's height is fixed by an assumed volume for each oxide, which the added thickness mostly repeats.", "note": "This is one small glass. Its step scatters from glass to glass by 0.6 to 1.2 V, depending on the layer, so only the mean of many is a prediction. A state's shares are of its weight inside VASP's PAW spheres, and another division would give other shares.", "zero_of_the_shifts": "The blank only adds HfO₂ to HfO₂, which should shift nothing, yet its vacuum step lies 0.26 ± 0.05 V from that of the stack with no layer, for an unknown cause. So the zero of these shifts is unsure by about that much, and those from the blank were mostly more negative than the measured ones.", "threshold_shift_of_all_cells_V": {"mean": -0.468, "standard_error": 0.078, "cells": 127, "mean_from_the_stack_with_no_layer": -0.205}, "r2SCAN": {"vacuum_step_hafnia_less_silica_eV": -0.292, "slab_gap_eV": 3.917, "highest_filled_state_shares": {"O": 0.86, "Si": 0.0, "Hf": 0.05, "Sr": 0.01, "Yb": 0.08}, "lowest_empty_state_shares": {"O": 0.47, "Si": 0.33, "Hf": 0.0, "Sr": 0.0, "Yb": 0.19}, "threshold_shift_V": -1.348, "largest_force_left_eV_per_angstrom": 0.928, "dopants": {"Sr": {"effective_coordination_number": 5.1, "oxygen_bond_angstrom": 2.592, "share_of_its_oxygens_on_Si": 0.45, "share_of_its_oxygens_on_Hf": 0.64}, "Yb": {"effective_coordination_number": 4.86, "oxygen_bond_angstrom": 2.171, "share_of_its_oxygens_on_Si": 0.39, "share_of_its_oxygens_on_Hf": 0.68}}, "Si_O_Si_bridges": 41, "oxygens_on_one_Si": 14, "O_O_bonds": 0}, "HSE06_on_that_structure": {"slab_gap_eV": 4.89}, "structure_from_the_learned_potentials": {"cell_angstrom": [10.5, 10.5, 29.0], "elements": "O O Si O Si O Si O O O O Si O Si O O Si O O O O O O Si O O O O Si O O O Si Si Si O O Si O O Si O Si O O Si Si O O Si O Si Si O Si Si O O O O O O O O O O O Si O O Si Si O O Hf Hf O O O Hf Hf O O O O Hf Hf O Hf O Hf Hf O O O O O O O Hf Hf O O O O O O O O O Hf Hf O O O Hf Hf O O Hf O Hf O O O O Hf O Hf Hf O Hf Hf O O O O O Hf O Hf O O O Sr O Yb O O Yb Yb O O Yb Yb O O Sr O Yb O O O", "tags": "0000110011101101010100000011000010000101101100111010111101000110010010101112212211121221222121112122111121111221121212222122211122211222121212211111111111111111111", "positions_angstrom": [[2.664, 7.051, 7.496], [5.564, 3.476, 7.968], [6.219, 0.589, 6.998], [2.446, 10.055, 8.908], [3.998, 7.926, 11.306], [5.879, 0.776, 10.275], [6.163, 3.412, 6.467], [1.375, 8.033, 5.464], [9.581, 7.993, 17.831], [6.679, 5.875, 10.052], [10.139, 7.366, 12.318], [8.824, 4.387, 7.285], [1.927, 1.544, 17.613], [6.377, 4.345, 10.691], [7.292, 1.156, 8.11], [9.801, 10.368, 16.546], [5.41, 6.345, 5.974], [3.885, 7.192, 9.842], [6.736, 7.254, 5.665], [0.232, 0.251, 10.029], [0.376, 8.959, 7.715], [8.032, 5.595, 7.965], [9.531, 3.603, 8.526], [0.558, 3.048, 8.548], [3.46, 4.846, 8.546], [6.916, 9.828, 6.263], [3.718, 6.686, 12.352], [7.127, 3.15, 9.893], [0.179, 8.973, 6.117], [4.008, 6.889, 5.28], [3.392, 2.081, 8.568], [5.607, 4.732, 5.65], [10.026, 6.84, 13.856], [7.649, 8.38, 6.455], [3.836, 6.4, 8.424], [9.908, 4.815, 6.145], [5.872, 1.86, 6.001], [0.526, 1.501, 11.04], [5.21, 6.528, 7.572], [0.825, 8.256, 10.109], [3.537, 5.424, 16.508], [7.77, 8.082, 8.066], [2.799, 10.404, 12.584], [9.113, 6.875, 10.005], [9.162, 8.438, 5.818], [3.307, 0.58, 7.946], [7.823, 6.702, 9.079], [8.437, 1.139, 10.636], [1.028, 5.753, 10.749], [0.934, 4.253, 6.039], [8.863, 2.474, 14.381], [4.21, 3.451, 8.832], [7.239, 1.506, 9.687], [5.314, 8.892, 11.445], [0.908, 9.542, 9.164], [5.613, 0.037, 11.718], [0.987, 2.714, 5.418], [4.696, 3.886, 10.411], [1.383, 4.032, 7.569], [1.86, 5.415, 5.406], [4.829, 0.07, 7.694], [1.098, 2.757, 10.06], [4.181, 0.651, 12.226], [2.594, 0.757, 6.491], [7.766, 3.491, 6.486], [3.726, 6.719, 15.595], [0.278, 0.039, 5.61], [2.464, 6.873, 5.876], [6.714, 0.456, 12.786], [0.528, 1.597, 7.799], [0.037, 7.017, 10.789], [1.073, 1.298, 6.269], [4.79, 3.475, 19.963], [7.583, 6.905, 19.87], [0.772, 6.868, 18.204], [2.44, 8.703, 23.3], [0.97, 8.706, 21.906], [2.009, 5.42, 17.236], [8.941, 8.714, 21.699], [2.442, 1.701, 23.299], [5.819, 10.407, 18.008], [4.664, 1.68, 17.841], [4.812, 6.875, 20.091], [1.295, 10.454, 23.72], [2.211, 6.763, 19.608], [2.441, 5.199, 23.297], [10.358, 3.452, 22.184], [7.578, 3.441, 19.866], [7.695, 5.204, 23.284], [3.739, 6.952, 23.669], [5.104, 6.953, 22.194], [3.362, 1.677, 19.456], [3.738, 10.452, 23.674], [9.831, 2.139, 17.874], [7.06, 5.162, 18.224], [1.951, 3.824, 13.053], [8.941, 1.703, 21.702], [10.056, 5.114, 18.002], [0.973, 5.202, 21.901], [5.102, 10.453, 22.196], [0.881, 3.494, 17.69], [2.128, 0.116, 19.694], [3.915, 4.013, 15.916], [10.12, 3.48, 20.088], [3.687, 8.707, 21.713], [2.736, 10.025, 14.152], [6.801, 7.225, 16.536], [1.618, 8.731, 17.889], [6.952, 3.168, 16.471], [6.217, 8.704, 21.9], [5.105, 3.452, 22.193], [3.5, 5.223, 19.647], [4.512, 5.582, 17.883], [6.219, 1.701, 21.907], [2.321, 3.551, 19.21], [10.36, 6.953, 22.182], [0.668, 0.004, 18.016], [8.992, 6.956, 23.652], [6.548, 10.451, 23.718], [7.694, 8.704, 23.285], [8.945, 5.205, 21.698], [8.669, 5.159, 19.56], [1.294, 3.453, 23.72], [8.99, 10.456, 23.662], [3.691, 1.7, 21.713], [4.717, 8.707, 17.962], [8.877, 1.907, 19.645], [7.257, 1.4, 18.513], [7.696, 1.702, 23.289], [10.356, 10.456, 22.186], [3.739, 3.449, 23.669], [0.175, 3.465, 13.885], [6.213, 3.274, 18.29], [6.219, 5.204, 21.899], [6.55, 3.457, 23.714], [1.297, 6.95, 23.715], [10.156, 6.898, 20.036], [8.989, 3.455, 23.655], [8.802, 8.482, 19.62], [3.691, 5.199, 21.713], [6.1, 7.07, 18.355], [0.973, 1.704, 21.904], [6.55, 6.955, 23.713], [4.82, 0.086, 19.968], [7.36, 5.265, 15.236], [6.761, 4.104, 12.23], [7.926, 2.164, 12.463], [2.785, 8.921, 11.84], [6.857, 10.441, 16.249], [3.277, 8.752, 19.545], [8.264, 8.728, 16.222], [0.917, 3.169, 15.708], [10.13, 2.316, 12.138], [2.78, 7.807, 14.166], [8.333, 1.551, 16.238], [1.651, 0.885, 12.052], [0.926, 7.159, 14.582], [3.221, 1.892, 15.487], [9.819, 10.434, 19.741], [2.71, 4.878, 11.52], [7.217, 9.05, 18.595], [9.744, 5.203, 13.891], [8.762, 7.464, 14.615]]}, "structure_after_r2SCAN": {"cell_angstrom": [10.5, 10.5, 29.0], "elements": "O O Si O Si O Si O O O O Si O Si O O Si O O O O O O Si O O O O Si O O O Si Si Si O O Si O O Si O Si O O Si Si O O Si O Si Si O Si Si O O O O O O O O O O O Si O O Si Si O O Hf Hf O O O Hf Hf O O O O Hf Hf O Hf O Hf Hf O O O O O O O Hf Hf O O O O O O O O O Hf Hf O O O Hf Hf O O Hf O Hf O O O O Hf O Hf Hf O Hf Hf O O O O O Hf O Hf O O O Sr O Yb O O Yb Yb O O Yb Yb O O Sr O Yb O O O", "tags": "0000110011101101010100000011000010000101101100111010111101000110010010101112212211121221222121112122111121111221121212222122211122211222121212211111111111111111111", "positions_angstrom": [[2.664, 7.051, 7.496], [5.564, 3.476, 7.968], [6.219, 0.589, 6.998], [2.446, 10.055, 8.908], [4.04, 7.902, 11.299], [5.888, 0.724, 10.357], [6.163, 3.412, 6.467], [1.375, 8.033, 5.464], [9.284, 7.724, 17.136], [6.718, 5.852, 10.047], [10.661, 7.284, 12.368], [8.824, 4.387, 7.285], [1.77, 1.467, 17.154], [6.381, 4.342, 10.698], [7.292, 1.156, 8.11], [9.508, 10.19, 16.018], [5.41, 6.345, 5.974], [3.942, 7.166, 9.836], [6.736, 7.254, 5.665], [0.264, 0.156, 10.049], [0.376, 8.959, 7.715], [8.032, 5.595, 7.965], [9.531, 3.603, 8.526], [0.558, 3.048, 8.548], [3.46, 4.846, 8.546], [6.916, 9.828, 6.263], [3.612, 6.702, 12.32], [7.12, 3.086, 9.971], [0.179, 8.973, 6.117], [4.008, 6.889, 5.28], [3.392, 2.081, 8.568], [5.607, 4.732, 5.65], [9.883, 6.721, 13.755], [7.649, 8.38, 6.455], [3.836, 6.4, 8.424], [9.908, 4.815, 6.145], [5.872, 1.86, 6.001], [0.633, 1.45, 10.952], [5.21, 6.528, 7.572], [0.92, 8.161, 10.048], [3.399, 5.345, 15.924], [7.77, 8.082, 8.066], [2.846, 10.404, 12.487], [9.132, 6.894, 10.094], [9.162, 8.438, 5.818], [3.307, 0.58, 7.946], [7.864, 6.704, 9.102], [8.505, 1.064, 10.495], [1.0, 5.612, 10.54], [0.934, 4.253, 6.039], [8.777, 2.51, 14.128], [4.21, 3.451, 8.832], [7.227, 1.445, 9.682], [5.413, 8.788, 11.463], [0.939, 9.486, 9.159], [5.754, -0.093, 11.798], [0.987, 2.714, 5.418], [4.712, 3.878, 10.397], [1.383, 4.032, 7.569], [1.86, 5.415, 5.406], [4.829, 0.07, 7.694], [1.112, 2.753, 10.022], [4.393, 0.457, 12.548], [2.594, 0.757, 6.491], [7.766, 3.491, 6.486], [3.288, 6.838, 15.346], [0.278, 0.039, 5.61], [2.464, 6.873, 5.876], [6.971, 0.326, 12.73], [0.528, 1.597, 7.799], [0.144, 6.94, 10.747], [1.073, 1.298, 6.269], [4.627, 3.359, 19.347], [7.395, 6.789, 19.231], [0.566, 6.757, 17.304], [2.231, 8.57, 22.626], [0.76, 8.573, 21.233], [1.962, 5.052, 16.751], [8.731, 8.581, 21.025], [2.232, 1.568, 22.626], [5.579, 10.287, 17.438], [4.45, 1.582, 17.276], [4.584, 6.722, 19.422], [1.085, 10.321, 23.047], [1.992, 6.626, 18.788], [2.232, 5.066, 22.624], [10.148, 3.319, 21.51], [7.442, 3.364, 19.211], [7.485, 5.072, 22.61], [3.53, 6.819, 22.996], [4.894, 6.821, 21.52], [3.147, 1.511, 18.892], [3.528, 10.319, 23.001], [9.652, 1.934, 17.292], [6.948, 5.063, 17.539], [1.856, 3.817, 12.862], [8.731, 1.571, 21.028], [9.908, 4.987, 17.352], [0.763, 5.069, 21.227], [4.892, 10.32, 21.523], [0.682, 3.344, 17.372], [1.915, -0.052, 19.104], [3.969, 4.246, 14.943], [9.967, 3.339, 19.393], [3.477, 8.574, 21.04], [2.331, 10.015, 13.982], [6.428, 7.121, 15.888], [1.349, 8.66, 17.221], [6.556, 2.937, 15.903], [6.007, 8.572, 21.227], [4.896, 3.32, 21.52], [3.275, 5.104, 18.978], [4.422, 5.307, 17.27], [6.009, 1.569, 21.234], [2.135, 3.381, 18.828], [10.15, 6.821, 21.509], [0.438, -0.063, 17.421], [8.782, 6.824, 22.978], [6.339, 10.318, 23.045], [7.484, 8.572, 22.612], [8.735, 5.072, 21.025], [8.512, 5.088, 18.889], [1.084, 3.321, 23.047], [8.78, 10.323, 22.988], [3.481, 1.567, 21.04], [4.511, 8.588, 17.409], [8.659, 1.768, 19.021], [7.044, 1.258, 17.949], [7.486, 1.569, 22.616], [10.146, 10.323, 21.513], [3.529, 3.316, 22.996], [0.096, 3.404, 13.686], [6.01, 3.208, 17.763], [6.009, 5.072, 21.226], [6.34, 3.324, 23.041], [1.087, 6.818, 23.041], [9.975, 6.783, 19.35], [8.78, 3.322, 22.981], [8.64, 8.331, 18.951], [3.481, 5.066, 21.04], [5.914, 6.961, 17.76], [0.763, 1.572, 21.231], [6.341, 6.822, 23.04], [4.621, -0.036, 19.36], [6.886, 5.046, 14.7], [6.734, 4.122, 12.238], [7.971, 2.124, 12.257], [2.86, 8.981, 11.67], [6.53, 10.33, 15.685], [3.002, 8.589, 18.903], [7.918, 8.606, 15.654], [0.891, 3.043, 15.38], [10.202, 2.088, 12.091], [2.253, 7.819, 13.939], [8.055, 1.388, 15.782], [2.01, 1.044, 11.718], [0.522, 7.016, 14.903], [3.238, 2.002, 15.059], [9.615, 10.29, 19.121], [2.716, 4.872, 11.438], [7.026, 8.92, 17.953], [9.644, 5.131, 13.597], [8.497, 7.432, 13.984]]}, "run_times": ["melt and quench of 2 cells with the learned potential PET-MAD, 64 runs (163 atoms): 2,283 to 5,986 s each on 4 vCPUs (AMD EPYC, Intel Xeon).", "r²SCAN relaxation in VASP, 127 runs (163 atoms): 1,312 to 5,011 s each on 16 vCPUs (AMD EPYC, Intel Xeon).", "HSE06 single point in VASP, 4 runs (163 atoms): 970 to 1,998 s each on 16 vCPUs (AMD EPYC)."]}